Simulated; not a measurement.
{"formula": "HgTe", "space_group": "F-43m", "property": "relaxed structure and ground state", "method": {"name": "LAK", "program": "VASP 6.6.1", "in_general": "The crystal is relaxed with density functional theory in VASP, a plane-wave PAW code, using LAK, a meta-GGA functional, with spin. DFT starts from a learned potential's guess (PET-MAD or PET-OMat) where that lies near the starting structure, and from the starting structure too where the guess goes far. A few collinear magnetic orders are tried wherever a moment survives, and the relaxation keeps the starting symmetry unless such an order lowers it. All this is at 0 K, for perfectly ordered crystals, without zero-point energy, spin–orbit coupling, a Hubbard U or long-range dispersion forces. VASP gives the energies, forces and stresses, and our own optimiser moves the atoms and the cell, with the stress corrected for the finite cutoff."}, "structure": {"cell": {"a": 6.718}, "sites": [["Hg", "4a", 0, 0, 0], ["Te", "4c", 0.25, 0.25, 0.25]], "relaxed_in": "LAK", "starting_structure": "a measured one from the Crystallography Open Database", "before_relaxation": {"space_group": "F-43m", "cell": {"a": 6.46}, "sites": [["Hg", "4a", 0, 0, 0], ["Te", "4c", 0.25, 0.25, 0.25]]}}, "values": {"volume_Å3_per_atom": 37.89, "density_g_per_cm3": 7.19, "formation_energy_eV_per_atom": -0.03, "band_gap_eV": 0.0, "magnetic_order": "none"}, "measured": ["Measured at an unlisted temperature: a = 6.460 Å (Delves and Lewis, Journal of Physics and Chemistry of Solids 24, 549, 1963; COD 1537778). The relaxed volume is 12.5% larger."], "notes_on_the_results": {"notes": ["Relaxed HgTe: space group F-43m, 2 atoms in the primitive cell, 37.89 Å³ per atom, 7.19 g/cm³", "Neighbours: Hg has 4 Te at 2.91 Å [HgTe₄ tetrahedron]. Te has 4 Hg at 2.91 Å.", "Formation energy: −0.030 eV per atom, from fcc Hg (space group Fm-3m, not its usual form) and trigonal Te (space group P3_121).", "Magnetism: no moments. No lower state came from starting with parallel spins.", "Band gap (LAK): none, or under 0.05 eV, as the valence and conduction bands touch or nearly do. The density of states at the Fermi level, averaged over about 0.1 eV, is under 0.02 per eV per atom."]}, "run_times": {"this_calculation": ["VASP, LAK single point, 3 runs (2 atoms, light settings): from 23 s (8×8×8 k-mesh) to 47 s (8×8×8 k-mesh, spin-polarised) on 4 vCPUs (AMD EPYC), summing to 96 s.", "The learned potential PET-OMat, finite-difference Hessian to precondition DFT's relaxation, 2 runs (2 atoms): 8 to 9 s each on 4 vCPUs (AMD EPYC).", "VASP, LAK relaxation, 2 runs (2 atoms): 2.1 min (11×11×11 k-mesh, 3 steps) and 2.4 min (9×9×9 k-mesh, 4 steps) on 4 vCPUs (AMD EPYC).", "VASP, LAK single point with band energies (2 atoms, 8×8×8 k-mesh, bands at 243 k-points): 2.4 min on 4 vCPUs (AMD EPYC).", "Together these used 35 vCPU-minutes."]}}